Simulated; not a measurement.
{"formula": "AuTl2", "space_group": "I4/mcm", "property": "orbital make-up of the electronic states", "method": {"name": "r²SCAN, with Löwdin's projections of the states", "program": "our DFT code", "known_error": "In our tests on 61 crystals, our DFT code and VASP agreed within 0.05 eV on a centre and 1 point on a share nine times in ten, but another choice of orbitals often changes a share by 10 to 60% of itself, and typically moves a centre by 0.1 eV, or by 0.3 for an early metal's d and 0.7 for a metal's p."}, "notes": ["Our DFT code projects the states on free atoms' orbitals, made orthogonal by Löwdin's method, and our own script averages over energy, so counts and shares are approximate.", "A shell's centre is the mean energy of the middle 80% of its filled states, over all its element's atoms, and its marks are the means around their 10% and 90% points. Its count includes its share of the bonds, so a formally empty shell has one too.", "Energies are from the Fermi level, and states are counted down to −12 eV, or −17 for Tl 6s and Tl 6p. A shell may have gaps between its marks, so its centre is a mean and needn't be a level. Weight in a distant band can pull a mark far out, and the centre too.", "Densities of states are of both spins, and are converged to about 5%, except beside narrow peaks and in dips. Those at the Fermi level are averaged over about 0.1 eV, so beside a steep edge they take in its tail.", "The rest of the states lies in shells that aren't named, such as most elements' outer s, or in no orbital, as between the atoms. Most metals' empty p shells aren't projected on, so their neighbours' counts and shares take in part of that weight.", "These states are calculated without spin–orbit coupling, which would split Au 5d and Tl 6p."], "structure": {"cell": {"a": 7.345, "c": 5.691}, "sites": [["Au", "4a", 0, 0, 0.25], ["Tl", "8h", 0.1549, 0.6549, 0]], "relaxed_in": "r²SCAN", "starting_structure": "a calculated one from the Materials Project"}, "values": {"filled_shells": {"Au 5d": {"electrons_per_atom": 9.7, "centre_eV": -4.27, "lower_mark_eV": -5.8, "upper_mark_eV": -3.2}, "Tl 6s": {"electrons_per_atom": 1.6, "centre_eV": -5.72, "lower_mark_eV": -8.6, "upper_mark_eV": -1.8}, "Tl 6p": {"electrons_per_atom": 1.6, "centre_eV": -3.51, "lower_mark_eV": -8.1, "upper_mark_eV": -0.3}}, "states_at_the_fermi_level_per_eV_per_atom": 0.34, "mean_states_per_eV_per_atom_in_ranges_from_the_fermi_level": {"−1.5 to 0 eV": 0.37, "−0.3 to 0 eV": 0.44, "0 to 0.3 eV": 0.33, "0 to 1.5 eV": 0.4}, "shares_at_the_fermi_level_percent": {"Tl 6p": 71, "Tl 6s": 14, "Au 5d": 6, "the rest": 9}, "states_at_the_fermi_level_per_eV_per_atom_of_its_element": {"Au 5d": 0.065, "Tl 6s": 0.07, "Tl 6p": 0.36}}, "ground_state": {"method": "r²SCAN", "program": "our DFT code", "energy_above_hull_meV_per_atom": 21, "magnetic_order": "none"}, "notes_on_the_results": {"notes": ["Within 1.5 eV of the Fermi level the density of states, per eV and atom and averaged over about 0.1 eV, is highest (0.53) at −0.35 eV. Within 1.5 eV of the Fermi level it is lowest (0.25) at −1.30 eV.", "The remaining notes are on the crystal's structure and ground state.", "The crystal lies 21 meV per atom above another structure of this formula, one built by analogy with a form of AuIn₂, in space group Fm-3m."]}, "run_times": {"this_property": ["Our DFT code, r²SCAN single point with density of states (6 atoms, 8×8×8 k-mesh, 15×15×15 k-mesh for the density of states): 12 s on 16 vCPUs (AMD EPYC)."]}}